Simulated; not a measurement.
{"material": "MgPd on GaSb(110)", "family": "metallic compounds on III–V and II–VI semiconductors", "design": {"semiconductor": "GaSb", "face": "(110)", "contact": "MgPd"}, "name": "MgPd on GaSb(110)", "semiconductor": "GaSb", "semiconductor_face": "(110)", "contact": "MgPd", "contact_structure": "relaxed from COD 1538006", "contact_space_group": "Pm-3m", "spin": "none, so any magnetic order is left out", "terminating_element": null, "segregated_element": null, "method": "Periodic cells of alternating semiconductor and contact, each with two interfaces and its own orientation of the contact, which takes the strain. The learned potential PET-MAD chose each cell's endings and arrangement. Our DFT code then relaxed all but the semiconductor's middle in r²SCAN (PAW, 480 eV). A barrier joins r²SCAN's Fermi level to the bulk's HSE06 band edges through the electrostatic potential in that middle, with spin–orbit coupling in the valence edge. It and the interface energy are means of the cell's two interfaces. The interface energy is against the bulk semiconductor and the strained contact, whose strain energy is the learned potential's, at the chemical potentials given, which are in the middle of any range that is left free, and against the pure element for any added atoms. That with no reservoir has each cell at the potentials that favour it least, of those that the two crystals allow. A relaxation has settled once its forces are under 0.12 eV/Å and the next step promises under 0.03 eV, or once they are under 0.35 eV/Å and two steps have gained under 0.03 eV.", "check_against_measurements": {"summary": "This method failed its comparison with measurements on such contacts. Against 47 published barriers of cleanly laid contacts on III–V crystals, nearly all pure metals and two on an antimony-covered face, it was 0.30 eV off (root mean square), and 0.19 eV too low on average. The difference between two contacts on one crystal was 0.22 eV off, which is worse than the 0.17 eV of predicting none, though the difference between two semiconductors under one metal did beat that. These compounds, the ordered alloys and interface energies are unchecked. So these values are this method's, and aren't known to be a real contact's.", "properties": {}}, "notes": ["every interface is clean and at 0 K; the search lets the outer 3 to 4 Å of each crystal mix, which for a reactive metal can take up most or all of the contact, as that may be only 11 Å thick", "the search is short and can miss the lowest arrangement, and the barriers have no image lowering or band bending", "the k-mesh is shifted to leave out the zone's centre, so states at a band's very edge aren't sampled; a negative barrier means that the Fermi level lies in the band, and its size is rough", "VASP supplied the band edges' small steps from the k-mesh to the true extrema, and the spin–orbit shift"], "caution": "Some of these results are doubtful; see the notes after them.", "electron_barrier_eV": 0.27, "hole_barrier_eV": 0.26, "hse06_band_gap_eV": 0.54, "interface_energy_J_per_m2": 0.49, "interface_energy_with_no_reservoir_J_per_m2": 0.63, "values_are": "means over the cells", "cells_without_a_result": 0, "barrier_standard_error_eV": 0.08, "barrier_standard_error_is": "from the 0.14 eV by which such a contact's cells usually scatter", "chemical_potentials_against_the_elements_eV": {"Ga": -0.23, "Sb": -0.23, "Mg": -0.72, "Pd": -0.72}, "cells": [{"contact_face": "(100)", "contact_strains_percent": [3.1, -2.8], "area_angstrom2": 79.8, "formula": "Ga36Mg36Pd40Sb36", "electron_barrier_eV": 0.16, "hole_barrier_eV": 0.38, "interface_energy_J_per_m2": 0.41, "k_mesh": [4, 2, 1], "largest_force_eV_per_angstrom": 0.034, "relaxation_settled": true, "thickest_mixed_layer_angstrom": 0.3, "contact_atoms": 76, "contact_atoms_over_3.6_angstrom_from_the_semiconductors": 44, "structure_from_the_learned_potential": {"lattice_angstrom": [[0.0, 6.132, 0.0], [-13.008, 0.0, 0.0], [-6.513, -3.088, 40.202]], "species": ["Pd", "Pd", "Pd", "Pd", "Pd", "Pd", "Pd", "Pd", "Mg", "Mg", "Mg", "Mg", "Mg", "Mg", "Mg", "Mg", "Pd", "Pd", "Pd", "Pd", "Pd", "Pd", "Pd", "Pd", "Ga", "Ga", "Ga", "Mg", "Sb", "Mg", "Sb", "Sb", "Sb", "Sb", "Sb", "Ga", "Ga", "Ga", "Ga", "Sb", "Sb", "Ga", "Sb", "Ga", "Sb", "Sb", "Sb", "Ga", "Ga", "Ga", "Sb", "Sb", "Sb", "Ga", "Ga", "Ga", "Sb", "Sb", "Sb", "Ga", "Ga", "Ga", "Sb", "Sb", "Sb", "Ga", "Ga", "Ga", "Sb", "Sb", "Sb", "Ga", "Ga", "Ga", "Sb", "Sb", "Sb", "Ga", "Ga", "Ga", "Ga", "Ga", "Sb", "Sb", "Sb", "Ga", "Ga", "Ga", "Ga", "Sb", "Sb", "Sb", "Sb", "Sb", "Sb", "Mg", "Mg", "Ga", "Ga", "Ga", "Pd", "Pd", "Pd", "Pd", "Pd", "Pd", "Pd", "Pd", "Mg", "Mg", "Mg", "Mg", "Mg", "Mg", "Mg", "Mg", "Pd", "Pd", "Pd", "Pd", "Pd", "Pd", "Pd", "Pd", "Mg", "Mg", "Mg", "Mg", "Mg", "Mg", "Mg", "Mg", "Pd", "Pd", "Pd", "Pd", "Pd", "Pd", "Pd", "Pd", "Mg", "Mg", "Mg", "Mg", "Mg", "Mg", "Mg", "Mg"], "cartesian_positions_angstrom": [[-9.193, 3.496, -16.975], [-12.463, 3.496, -16.974], [-2.7, 3.506, -16.972], [-5.95, 3.506, -16.972], [-2.709, 0.449, -16.962], [-5.941, 0.448, -16.962], [-9.202, 0.444, -16.963], [-12.453, 0.444, -16.962], [-10.828, 1.995, -15.432], [-1.074, 5.038, -15.428], [-7.579, 5.038, -15.426], [-4.326, 5.036, -15.411], [-7.553, 1.975, -15.402], [-1.098, 1.974, -15.402], [-10.826, 4.998, -15.385], [-4.325, 1.997, -15.36], [-12.416, 0.411, -13.862], [-9.239, 0.416, -13.853], [-6.001, 3.565, -13.702], [-2.651, 3.565, -13.704], [-12.486, 3.462, -13.707], [-2.748, 0.419, -13.704], [-5.906, 0.417, -13.705], [-9.174, 3.462, -13.701], [-0.988, 5.101, -12.464], [-7.664, 5.099, -12.458], [-4.325, 5.066, -12.436], [-4.328, 2.061, -12.161], [-10.838, 1.91, -12.153], [-10.833, 5.037, -12.152], [-1.22, 1.924, -12.09], [-7.433, 1.922, -12.091], [-0.023, 4.773, -9.828], [-4.334, 4.496, -9.823], [-8.639, 4.77, -9.827], [-10.838, 3.169, -9.729], [-2.063, 3.044, -9.715], [-6.602, 3.038, -9.713], [-4.333, 6.097, -7.618], [-10.837, 1.569, -7.61], [-2.167, 1.506, -7.58], [-12.999, 0.031, -7.57], [-6.5, 1.505, -7.576], [-8.674, 0.031, -7.569], [0.0, 4.599, -5.42], [-8.672, 4.599, -5.42], [-4.336, 4.599, -5.42], [-10.84, 3.066, -5.42], [-6.504, 3.066, -5.42], [-2.168, 3.066, -5.42], [-10.84, 1.533, -3.252], [-6.504, 1.533, -3.252], [-2.168, 1.533, -3.252], [-8.672, 0.0, -3.252], [-4.336, 0.0, -3.252], [0.0, 0.0, -3.252], [-8.672, 4.599, -1.084], [-4.336, 4.599, -1.084], [0.0, 4.599, -1.084], [-6.504, 3.066, -1.084], [-2.168, 3.066, -1.084], [-10.84, 3.066, -1.084], [-6.504, 1.533, 1.084], [-2.168, 1.533, 1.084], [-10.84, 1.533, 1.084], [-4.336, 0.0, 1.084], [0.0, 0.0, 1.084], [-8.672, 0.0, 1.084], [-4.336, 4.599, 3.252], [0.0, 4.599, 3.252], [-8.672, 4.599, 3.252], [-2.168, 3.066, 3.252], [-10.84, 3.066, 3.252], [-6.504, 3.066, 3.252], [-2.168, 1.533, 5.42], [-10.84, 1.533, 5.42], [-6.504, 1.533, 5.42], [0.0, 0.0, 5.42], [-8.672, 0.0, 5.42], [-4.336, 0.0, 5.42], [-2.177, 3.094, 7.571], [-6.503, 3.093, 7.572], [-0.001, 4.567, 7.576], [-8.677, 4.569, 7.579], [-4.34, 4.629, 7.608], [-10.842, 3.03, 7.618], [-0.101, 6.105, 9.706], [-8.573, 6.107, 9.71], [-4.336, 0.097, 9.725], [-10.842, 1.424, 9.82], [-2.142, 1.696, 9.827], [-6.53, 1.698, 9.83], [-0.929, 4.982, 12.085], [-7.736, 4.979, 12.084], [-4.336, 4.966, 12.152], [-4.332, 1.956, 12.159], [-10.835, 5.112, 12.158], [-10.836, 1.989, 12.432], [-1.165, 2.014, 12.459], [-7.498, 2.017, 12.465], [-12.42, 3.469, 13.703], [-9.256, 3.469, 13.706], [-2.672, 0.379, 13.706], [-5.991, 0.381, 13.708], [-9.169, 0.486, 13.702], [-12.504, 0.484, 13.702], [-2.733, 3.469, 13.852], [-5.922, 3.466, 13.859], [-10.836, 5.045, 15.36], [-4.329, 1.917, 15.381], [-7.611, 5.024, 15.4], [-1.053, 5.024, 15.402], [-10.837, 1.953, 15.411], [-1.079, 1.955, 15.425], [-4.331, 5.043, 15.429], [-7.586, 1.955, 15.426], [-2.706, 3.492, 16.959], [-5.957, 3.492, 16.959], [-9.221, 3.496, 16.96], [-12.452, 3.496, 16.961], [-5.967, 0.412, 16.969], [-2.697, 0.412, 16.97], [-12.46, 0.422, 16.97], [-9.213, 0.422, 16.97], [-7.588, 1.959, 18.532], [-4.332, 1.953, 18.524], [-1.078, 1.959, 18.532], [-10.836, 1.956, 18.534], [-7.586, 5.017, 18.532], [-4.332, 5.019, 18.536], [-1.078, 5.017, 18.533], [-10.837, 5.023, 18.531], [-9.214, 3.488, 20.1], [-5.958, 3.484, 20.099], [-2.707, 3.484, 20.099], [-12.459, 3.488, 20.1], [-9.211, 0.421, 20.1], [-5.962, 0.422, 20.099], [-2.704, 0.422, 20.1], [-12.462, 0.421, 20.1], [-7.588, 1.957, 21.667], [-4.333, 1.951, 21.673], [-1.078, 1.957, 21.667], [-10.837, 1.954, 21.667], [-7.587, 5.014, 21.666], [-4.333, 5.017, 21.661], [-1.079, 5.015, 21.665], [-10.838, 5.022, 21.67]]}, "structure_relaxed_in_r2scan": {"lattice_angstrom": [[0.0, 6.132, 0.0], [-13.008, 0.0, 0.0], [-6.51, -3.077, 40.13]], "species": ["Pd", "Pd", "Pd", "Pd", "Pd", "Pd", "Pd", "Pd", "Mg", "Mg", "Mg", "Mg", "Mg", "Mg", "Mg", "Mg", "Pd", "Pd", "Pd", "Pd", "Pd", "Pd", "Pd", "Pd", "Ga", "Ga", "Ga", "Mg", "Sb", "Mg", "Sb", "Sb", "Sb", "Sb", "Sb", "Ga", "Ga", "Ga", "Ga", "Sb", "Sb", "Ga", "Sb", "Ga", "Sb", "Sb", "Sb", "Ga", "Ga", "Ga", "Sb", "Sb", "Sb", "Ga", "Ga", "Ga", "Sb", "Sb", "Sb", "Ga", "Ga", "Ga", "Sb", "Sb", "Sb", "Ga", "Ga", "Ga", "Sb", "Sb", "Sb", "Ga", "Ga", "Ga", "Sb", "Sb", "Sb", "Ga", "Ga", "Ga", "Ga", "Ga", "Sb", "Sb", "Sb", "Ga", "Ga", "Ga", "Ga", "Sb", "Sb", "Sb", "Sb", "Sb", "Sb", "Mg", "Mg", "Ga", "Ga", "Ga", "Pd", "Pd", "Pd", "Pd", "Pd", "Pd", "Pd", "Pd", "Mg", "Mg", "Mg", "Mg", "Mg", "Mg", "Mg", "Mg", "Pd", "Pd", "Pd", "Pd", "Pd", "Pd", "Pd", "Pd", "Mg", "Mg", "Mg", "Mg", "Mg", "Mg", "Mg", "Mg", "Pd", "Pd", "Pd", "Pd", "Pd", "Pd", "Pd", "Pd", "Mg", "Mg", "Mg", "Mg", "Mg", "Mg", "Mg", "Mg"], "cartesian_positions_angstrom": [[-9.184, 3.485, -16.964], [-12.469, 3.486, -16.964], [-2.705, 3.506, -16.941], [-5.941, 3.506, -16.941], [-2.705, 0.428, -16.933], [-5.941, 0.428, -16.932], [-9.2, 0.44, -16.962], [-12.454, 0.44, -16.962], [-10.827, 1.986, -15.432], [-1.061, 5.027, -15.409], [-7.586, 5.028, -15.408], [-4.323, 5.026, -15.354], [-7.553, 1.967, -15.385], [-1.093, 1.967, -15.384], [-10.826, 4.992, -15.398], [-4.323, 1.982, -15.341], [-12.425, 0.409, -13.9], [-9.229, 0.412, -13.898], [-6.035, 3.544, -13.691], [-2.612, 3.544, -13.692], [-12.46, 3.465, -13.736], [-2.724, 0.421, -13.702], [-5.923, 0.422, -13.702], [-9.194, 3.464, -13.732], [-0.974, 5.1, -12.453], [-7.672, 5.099, -12.452], [-4.325, 5.06, -12.458], [-4.323, 2.037, -12.2], [-10.832, 1.915, -12.152], [-10.829, 5.053, -12.215], [-1.149, 1.894, -12.032], [-7.501, 1.892, -12.034], [-0.039, 4.75, -9.823], [-4.331, 4.52, -9.809], [-8.624, 4.752, -9.824], [-10.836, 3.157, -9.723], [-2.082, 3.047, -9.713], [-6.582, 3.049, -9.712], [-4.333, 6.09, -7.614], [-10.837, 1.572, -7.594], [-2.176, 1.509, -7.574], [-13.003, 0.04, -7.578], [-6.491, 1.509, -7.574], [-8.671, 0.039, -7.578], [0.0, 4.599, -5.42], [-8.672, 4.599, -5.42], [-4.336, 4.599, -5.42], [-10.84, 3.066, -5.42], [-6.504, 3.066, -5.42], [-2.168, 3.066, -5.42], [-10.84, 1.533, -3.252], [-6.504, 1.533, -3.252], [-2.168, 1.533, -3.252], [-8.672, 0.0, -3.252], [-4.336, 0.0, -3.252], [0.0, 0.0, -3.252], [-8.672, 4.599, -1.084], [-4.336, 4.599, -1.084], [0.0, 4.599, -1.084], [-6.504, 3.066, -1.084], [-2.168, 3.066, -1.084], [-10.84, 3.066, -1.084], [-6.504, 1.533, 1.084], [-2.168, 1.533, 1.084], [-10.84, 1.533, 1.084], [-4.336, 0.0, 1.084], [0.0, 0.0, 1.084], [-8.672, 0.0, 1.084], [-4.336, 4.599, 3.252], [0.0, 4.599, 3.252], [-8.672, 4.599, 3.252], [-2.168, 3.066, 3.252], [-10.84, 3.066, 3.252], [-6.504, 3.066, 3.252], [-2.168, 1.533, 5.42], [-10.84, 1.533, 5.42], [-6.504, 1.533, 5.42], [0.0, 0.0, 5.42], [-8.672, 0.0, 5.42], [-4.336, 0.0, 5.42], [-2.17, 3.102, 7.583], [-6.502, 3.102, 7.583], [0.011, 4.573, 7.575], [-8.684, 4.574, 7.576], [-4.336, 4.636, 7.596], [-10.84, 3.021, 7.617], [-0.079, 6.11, 9.717], [-8.589, 6.108, 9.719], [-4.332, 0.083, 9.731], [-10.837, 1.451, 9.814], [-2.122, 1.68, 9.829], [-6.545, 1.677, 9.828], [-0.998, 4.947, 12.038], [-7.658, 4.949, 12.038], [-4.328, 4.971, 12.162], [-4.327, 1.974, 12.228], [-10.831, 5.091, 12.208], [-10.833, 1.983, 12.466], [-1.172, 2.022, 12.461], [-7.482, 2.021, 12.462], [-12.432, 3.476, 13.712], [-9.231, 3.476, 13.712], [-2.689, 0.385, 13.743], [-5.964, 0.385, 13.746], [-9.123, 0.466, 13.701], [-12.543, 0.466, 13.701], [-2.728, 3.466, 13.91], [-5.926, 3.464, 13.91], [-10.832, 5.035, 15.355], [-4.327, 1.913, 15.41], [-7.602, 5.02, 15.398], [-1.053, 5.021, 15.399], [-10.832, 1.948, 15.367], [-1.085, 1.949, 15.422], [-4.328, 5.04, 15.444], [-7.57, 1.949, 15.422], [-2.7, 3.493, 16.976], [-5.955, 3.493, 16.976], [-9.214, 3.482, 16.949], [-12.45, 3.482, 16.95], [-5.971, 0.407, 16.979], [-2.685, 0.407, 16.98], [-12.449, 0.427, 16.958], [-9.216, 0.427, 16.957], [-7.584, 1.959, 18.521], [-4.328, 1.946, 18.521], [-1.073, 1.959, 18.521], [-10.832, 1.955, 18.513], [-7.597, 5.012, 18.512], [-4.329, 5.022, 18.523], [-1.06, 5.012, 18.512], [-10.832, 5.019, 18.503], [-9.221, 3.487, 20.076], [-5.959, 3.495, 20.076], [-2.699, 3.495, 20.076], [-12.444, 3.486, 20.076], [-9.212, 0.42, 20.076], [-5.972, 0.41, 20.076], [-2.685, 0.41, 20.076], [-12.453, 0.42, 20.076], [-7.584, 1.959, 21.629], [-4.329, 1.947, 21.628], [-1.074, 1.959, 21.629], [-10.833, 1.955, 21.638], [-7.597, 5.013, 21.638], [-4.329, 5.023, 21.626], [-1.06, 5.013, 21.638], [-10.833, 5.02, 21.648]]}}, {"contact_face": "(110)", "contact_strains_percent": [-2.8, -2.8], "area_angstrom2": 53.2, "formula": "Ga26Mg24Pd25Sb26", "electron_barrier_eV": 0.29, "hole_barrier_eV": 0.25, "interface_energy_J_per_m2": 0.48, "rough_electron_barriers_at_the_semiconductors_upper_and_lower_faces_from_the_field_in_its_middle_eV": [0.22, 0.36], "k_mesh": [4, 4, 1], "largest_force_eV_per_angstrom": 0.048, "relaxation_settled": true, "thickest_mixed_layer_angstrom": 2.3, "contact_atoms": 49, "contact_atoms_over_3.6_angstrom_from_the_semiconductors": 28, "structure_from_the_learned_potential": {"lattice_angstrom": [[4.336, 6.132, 0.0], [-4.336, 6.132, 0.0], [-1.211, 3.452, 42.114]], "species": ["Mg", "Mg", "Mg", "Mg", "Pd", "Pd", "Pd", "Pd", "Mg", "Mg", "Pd", "Pd", "Pd", "Pd", "Mg", "Mg", "Ga", "Ga", "Sb", "Sb", "Sb", "Sb", "Ga", "Ga", "Sb", "Ga", "Sb", "Ga", "Sb", "Sb", "Ga", "Ga", "Sb", "Sb", "Ga", "Ga", "Sb", "Sb", "Ga", "Ga", "Sb", "Sb", "Ga", "Ga", "Sb", "Sb", "Ga", "Ga", "Sb", "Sb", "Ga", "Ga", "Ga", "Ga", "Sb", "Sb", "Sb", "Ga", "Sb", "Ga", "Ga", "Ga", "Sb", "Sb", "Ga", "Sb", "Sb", "Mg", "Pd", "Pd", "Mg", "Mg", "Pd", "Mg", "Ga", "Pd", "Pd", "Pd", "Pd", "Pd", "Pd", "Mg", "Mg", "Mg", "Mg", "Mg", "Mg", "Mg", "Mg", "Pd", "Pd", "Pd", "Pd", "Mg", "Mg", "Mg", "Mg", "Pd", "Pd", "Pd", "Pd"], "cartesian_positions_angstrom": [[-2.811, 7.287, -16.586], [1.525, 7.287, -16.585], [-2.814, 4.243, -16.557], [1.522, 4.243, -16.556], [-0.624, 8.853, -16.561], [-0.623, 2.721, -16.56], [3.67, 5.744, -16.552], [-0.667, 5.742, -16.552], [-0.622, 7.292, -14.387], [-0.622, 1.16, -14.386], [1.555, 2.689, -14.377], [1.555, 8.821, -14.377], [-2.858, 5.73, -14.262], [1.478, 5.731, -14.26], [-0.642, 10.318, -14.128], [-0.642, 4.185, -14.127], [0.067, 12.18, -11.984], [0.066, 6.048, -11.984], [2.148, 7.732, -11.976], [-2.188, 7.732, -11.975], [0.001, 4.603, -9.767], [0.002, 10.735, -9.767], [2.172, 3.082, -9.743], [2.172, 9.215, -9.743], [-2.164, 7.666, -7.59], [0.004, 6.138, -7.588], [2.172, 7.666, -7.59], [0.003, 12.271, -7.588], [0.0, 10.731, -5.42], [0.0, 4.599, -5.42], [-2.168, 9.198, -5.42], [-2.168, 3.066, -5.42], [-2.168, 7.665, -3.252], [2.168, 7.665, -3.252], [0.0, 0.0, -3.252], [0.0, 6.132, -3.252], [0.0, 10.731, -1.084], [0.0, 4.599, -1.084], [-2.168, 9.198, -1.084], [-2.168, 3.066, -1.084], [-2.168, 7.665, 1.084], [2.168, 7.665, 1.084], [-4.336, 6.132, 1.084], [0.0, 6.132, 1.084], [0.0, 10.731, 3.252], [0.0, 4.599, 3.252], [2.168, 3.066, 3.252], [-2.168, 3.066, 3.252], [-2.168, 7.665, 5.42], [2.168, 7.665, 5.42], [-4.336, 6.132, 5.42], [0.0, 6.132, 5.42], [2.165, 9.201, 7.574], [-2.175, 9.209, 7.584], [-0.011, 4.603, 7.594], [0.002, 10.73, 7.606], [2.188, 7.6, 9.705], [-0.043, 6.163, 9.742], [-2.192, 7.706, 9.781], [0.044, 12.214, 9.814], [2.081, 9.138, 11.806], [2.185, 3.155, 11.919], [-0.046, 4.632, 11.932], [-0.004, 10.828, 12.093], [0.014, 6.328, 14.053], [2.369, 7.646, 14.141], [-2.158, 7.924, 14.199], [-2.144, 4.472, 14.212], [-4.164, 6.097, 14.367], [-1.884, 6.053, 16.362], [0.304, 4.57, 16.388], [0.264, 7.701, 16.448], [-1.955, 3.073, 16.453], [0.27, 1.57, 16.486], [0.253, 10.755, 16.513], [-1.826, 9.255, 16.51], [2.475, 6.101, 16.517], [0.289, 6.151, 18.684], [0.292, 9.243, 18.696], [0.287, 3.083, 18.71], [-4.03, 6.142, 18.73], [-1.866, 4.621, 18.71], [-1.873, 7.68, 18.718], [2.455, 7.678, 18.744], [2.45, 4.624, 18.765], [0.295, 4.621, 20.997], [0.296, 7.683, 20.982], [0.298, 10.75, 21.004], [0.297, 1.556, 20.993], [-1.871, 9.216, 21.003], [2.466, 6.152, 21.016], [-1.876, 3.09, 20.997], [-1.869, 6.15, 20.995], [-1.865, 4.618, 23.283], [-1.865, 7.683, 23.269], [2.47, 4.616, 23.287], [2.47, 7.688, 23.271], [0.296, 3.082, 23.27], [0.308, 6.156, 23.273], [0.296, 9.211, 23.272], [-4.028, 6.155, 23.274]]}, "structure_relaxed_in_r2scan": {"lattice_angstrom": [[4.336, 6.132, 0.0], [-4.336, 6.132, 0.0], [-1.055, 3.452, 42.07]], "species": ["Mg", "Mg", "Mg", "Mg", "Pd", "Pd", "Pd", "Pd", "Mg", "Mg", "Pd", "Pd", "Pd", "Pd", "Mg", "Mg", "Ga", "Ga", "Sb", "Sb", "Sb", "Sb", "Ga", "Ga", "Sb", "Ga", "Sb", "Ga", "Sb", "Sb", "Ga", "Ga", "Sb", "Sb", "Ga", "Ga", "Sb", "Sb", "Ga", "Ga", "Sb", "Sb", "Ga", "Ga", "Sb", "Sb", "Ga", "Ga", "Sb", "Sb", "Ga", "Ga", "Ga", "Ga", "Sb", "Sb", "Sb", "Ga", "Sb", "Ga", "Ga", "Ga", "Sb", "Sb", "Ga", "Sb", "Sb", "Mg", "Pd", "Pd", "Mg", "Mg", "Pd", "Mg", "Ga", "Pd", "Pd", "Pd", "Pd", "Pd", "Pd", "Mg", "Mg", "Mg", "Mg", "Mg", "Mg", "Mg", "Mg", "Pd", "Pd", "Pd", "Pd", "Mg", "Mg", "Mg", "Mg", "Pd", "Pd", "Pd", "Pd"], "cartesian_positions_angstrom": [[-2.834, 7.293, -16.554], [1.501, 7.297, -16.561], [-2.84, 4.242, -16.524], [1.498, 4.245, -16.528], [-0.643, 8.85, -16.556], [-0.643, 2.72, -16.548], [3.646, 5.748, -16.555], [-0.692, 5.739, -16.558], [-0.612, 7.294, -14.392], [-0.615, 1.164, -14.382], [1.57, 2.69, -14.34], [1.572, 8.826, -14.334], [-2.84, 5.742, -14.244], [1.497, 5.742, -14.255], [-0.632, 10.328, -14.131], [-0.631, 4.197, -14.113], [0.12, 12.147, -11.982], [0.134, 6.029, -11.989], [2.201, 7.721, -11.944], [-2.144, 7.709, -11.958], [0.008, 4.605, -9.756], [0.008, 10.727, -9.75], [2.173, 3.092, -9.74], [2.18, 9.224, -9.731], [-2.161, 7.668, -7.593], [0.009, 6.136, -7.589], [2.175, 7.669, -7.587], [0.007, 12.268, -7.588], [0.0, 10.731, -5.42], [0.0, 4.599, -5.42], [-2.168, 9.198, -5.42], [-2.168, 3.066, -5.42], [-2.168, 7.665, -3.252], [2.168, 7.665, -3.252], [0.0, 0.0, -3.252], [0.0, 6.132, -3.252], [0.0, 10.731, -1.084], [0.0, 4.599, -1.084], [-2.168, 9.198, -1.084], [-2.168, 3.066, -1.084], [-2.168, 7.665, 1.084], [2.168, 7.665, 1.084], [-4.336, 6.132, 1.084], [0.0, 6.132, 1.084], [0.0, 10.731, 3.252], [0.0, 4.599, 3.252], [2.168, 3.066, 3.252], [-2.168, 3.066, 3.252], [-2.168, 7.665, 5.42], [2.168, 7.665, 5.42], [-4.336, 6.132, 5.42], [0.0, 6.132, 5.42], [2.168, 9.19, 7.58], [-2.168, 9.2, 7.59], [-0.007, 4.604, 7.587], [0.008, 10.733, 7.605], [2.206, 7.591, 9.71], [-0.037, 6.171, 9.728], [-2.192, 7.705, 9.783], [0.055, 12.195, 9.824], [2.091, 9.154, 11.794], [2.181, 3.146, 11.924], [-0.038, 4.642, 11.9], [-0.003, 10.8, 12.086], [0.023, 6.323, 14.035], [2.344, 7.675, 14.148], [-2.16, 7.911, 14.214], [-2.149, 4.498, 14.227], [-4.19, 6.087, 14.36], [-1.968, 6.064, 16.406], [0.258, 4.59, 16.395], [0.209, 7.702, 16.462], [-2.027, 3.09, 16.461], [0.228, 1.589, 16.472], [0.196, 10.764, 16.528], [-1.871, 9.268, 16.514], [2.432, 6.121, 16.508], [0.258, 6.156, 18.697], [0.258, 9.238, 18.716], [0.254, 3.094, 18.712], [-4.058, 6.147, 18.726], [-1.892, 4.622, 18.712], [-1.906, 7.689, 18.702], [2.434, 7.682, 18.728], [2.421, 4.636, 18.762], [0.31, 4.626, 20.991], [0.31, 7.686, 20.981], [0.31, 10.754, 20.999], [0.31, 1.559, 20.984], [-1.868, 9.215, 20.98], [2.486, 6.162, 20.998], [-1.866, 3.091, 20.979], [-1.851, 6.157, 20.969], [-1.804, 4.625, 23.258], [-1.8, 7.682, 23.242], [2.537, 4.616, 23.262], [2.533, 7.692, 23.252], [0.356, 3.087, 23.267], [0.381, 6.156, 23.258], [0.356, 9.216, 23.262], [-3.96, 6.164, 23.249]]}}, {"contact_face": "(110)", "contact_strains_percent": [-2.8, -2.8], "area_angstrom2": 79.8, "formula": "Ga36Mg36Pd36Sb36", "electron_barrier_eV": 0.37, "hole_barrier_eV": 0.17, "interface_energy_J_per_m2": 0.6, "k_mesh": [4, 4, 1], "largest_force_eV_per_angstrom": 0.035, "relaxation_settled": true, "thickest_mixed_layer_angstrom": 0.0, "contact_atoms": 72, "contact_atoms_over_3.6_angstrom_from_the_semiconductors": 48, "structure_from_the_learned_potential": {"lattice_angstrom": [[4.336, 6.132, 0.0], [-8.672, 6.132, 0.0], [-2.904, -1.018, 39.909]], "species": ["Mg", "Mg", "Pd", "Mg", "Mg", "Mg", "Pd", "Mg", "Pd", "Pd", "Pd", "Pd", "Pd", "Mg", "Pd", "Pd", "Pd", "Mg", "Mg", "Pd", "Mg", "Mg", "Mg", "Pd", "Ga", "Ga", "Ga", "Sb", "Sb", "Sb", "Sb", "Ga", "Sb", "Ga", "Sb", "Ga", "Ga", "Sb", "Ga", "Sb", "Ga", "Sb", "Sb", "Sb", "Sb", "Ga", "Ga", "Ga", "Sb", "Sb", "Sb", "Ga", "Ga", "Ga", "Sb", "Sb", "Sb", "Ga", "Ga", "Ga", "Sb", "Sb", "Sb", "Ga", "Ga", "Ga", "Sb", "Sb", "Sb", "Ga", "Ga", "Ga", "Sb", "Sb", "Sb", "Ga", "Ga", "Ga", "Sb", "Ga", "Sb", "Ga", "Sb", "Ga", "Ga", "Sb", "Ga", "Sb", "Ga", "Sb", "Sb", "Sb", "Sb", "Ga", "Ga", "Ga", "Pd", "Mg", "Mg", "Pd", "Mg", "Mg", "Pd", "Pd", "Mg", "Pd", "Mg", "Pd", "Pd", "Pd", "Pd", "Pd", "Mg", "Pd", "Mg", "Mg", "Mg", "Pd", "Mg", "Mg", "Mg", "Mg", "Mg", "Mg", "Mg", "Mg", "Pd", "Pd", "Pd", "Pd", "Pd", "Pd", "Mg", "Mg", "Mg", "Mg", "Mg", "Mg", "Pd", "Pd", "Pd", "Pd", "Pd", "Pd"], "cartesian_positions_angstrom": [[0.982, 8.415, -16.58], [-3.306, 11.504, -16.554], [3.176, 6.892, -16.609], [-1.91, 7.4, -16.554], [-4.789, 6.376, -16.523], [2.417, 4.327, -16.495], [0.259, 5.878, -16.582], [-0.427, 3.325, -16.485], [-6.949, 7.919, -16.552], [-2.619, 4.823, -16.502], [-1.177, 9.952, -16.515], [-4.055, 8.953, -16.516], [-4.668, 11.036, -14.365], [1.74, 6.309, -14.38], [-1.994, 2.77, -14.344], [-0.504, 7.872, -14.33], [-3.353, 6.846, -14.291], [0.245, 1.368, -14.312], [-1.177, 5.268, -14.254], [-6.192, 5.906, -14.21], [-5.469, 8.518, -14.28], [-4.098, 4.281, -14.169], [-2.611, 9.48, -14.129], [1.023, 3.866, -13.837], [-4.575, 6.308, -12.1], [-4.37, 11.974, -12.071], [0.354, 5.783, -11.998], [-1.96, 7.479, -11.988], [-2.074, 1.64, -11.927], [-6.784, 7.858, -11.838], [-4.365, 4.677, -9.912], [-2.127, 9.165, -9.841], [-4.329, 10.666, -9.77], [-2.176, 3.161, -9.755], [0.026, 4.63, -9.652], [2.138, 3.084, -9.583], [-4.315, 6.095, -7.634], [-2.172, 7.681, -7.614], [-4.343, 12.251, -7.61], [-2.166, 1.563, -7.612], [-0.001, 6.19, -7.537], [-6.489, 7.606, -7.529], [-4.336, 4.599, -5.42], [-4.336, 10.731, -5.42], [0.0, 4.599, -5.42], [-2.168, 9.198, -5.42], [-6.504, 9.198, -5.42], [-2.168, 3.066, -5.42], [-2.168, 7.665, -3.252], [-6.504, 7.665, -3.252], [-2.168, 1.533, -3.252], [-4.336, 6.132, -3.252], [-4.336, 12.264, -3.252], [0.0, 6.132, -3.252], [-4.336, 4.599, -1.084], [-4.336, 10.731, -1.084], [0.0, 4.599, -1.084], [-2.168, 9.198, -1.084], [-6.504, 9.198, -1.084], [-2.168, 3.066, -1.084], [-2.168, 7.665, 1.084], [-6.504, 7.665, 1.084], [-2.168, 1.533, 1.084], [-4.336, 6.132, 1.084], [4.336, 6.132, 1.084], [0.0, 6.132, 1.084], [-4.336, 4.599, 3.252], [-4.336, 10.731, 3.252], [0.0, 4.599, 3.252], [-2.168, 9.198, 3.252], [-6.504, 9.198, 3.252], [-2.168, 3.066, 3.252], [-2.168, 7.665, 5.42], [-6.504, 7.665, 5.42], [-2.168, 1.533, 5.42], [-4.336, 6.132, 5.42], [4.336, 6.132, 5.42], [0.0, 6.132, 5.42], [-4.327, 10.669, 7.527], [-2.178, 3.122, 7.537], [-0.005, 4.626, 7.612], [-6.518, 9.182, 7.611], [-4.348, 4.614, 7.615], [-2.154, 9.16, 7.634], [4.298, 6.146, 9.581], [-2.153, 1.557, 9.65], [-0.019, 6.222, 9.757], [-6.506, 7.596, 9.772], [-4.304, 6.09, 9.848], [-2.208, 7.737, 9.912], [-4.632, 10.916, 11.833], [0.086, 4.702, 11.929], [-4.135, 4.392, 11.985], [-1.812, 2.702, 11.996], [-6.557, 8.898, 12.075], [-2.425, 9.363, 12.102], [3.189, 6.922, 13.814], [-4.782, 6.402, 14.126], [-1.934, 7.336, 14.171], [-4.031, 8.961, 14.216], [-7.644, 5.441, 14.275], [0.989, 8.32, 14.256], [-2.675, 4.79, 14.323], [-1.191, 9.902, 14.283], [2.409, 4.425, 14.319], [0.168, 5.822, 14.348], [-0.43, 3.228, 14.38], [-6.838, 7.959, 14.366], [-3.355, 6.876, 16.511], [-6.231, 5.877, 16.511], [-0.458, 7.882, 16.503], [-4.788, 10.976, 16.557], [1.737, 6.385, 16.489], [-1.915, 2.806, 16.585], [0.244, 1.255, 16.498], [-2.63, 9.433, 16.523], [-4.086, 4.324, 16.549], [0.997, 3.82, 16.613], [-5.486, 8.43, 16.561], [-1.196, 5.342, 16.58], [-1.906, 7.398, 18.801], [2.442, 4.34, 18.84], [-4.8, 6.381, 18.803], [0.977, 8.417, 18.819], [-0.466, 3.31, 18.847], [-3.343, 11.496, 18.808], [-1.188, 9.952, 18.812], [3.156, 6.896, 18.791], [-4.063, 8.936, 18.82], [-2.642, 4.846, 18.836], [0.271, 5.868, 18.815], [-6.964, 7.915, 18.816], [-1.186, 5.359, 21.074], [-5.518, 8.429, 21.099], [-4.093, 4.331, 21.097], [1.721, 6.391, 21.073], [0.265, 1.282, 21.096], [-2.63, 9.445, 21.105], [-0.458, 7.915, 21.087], [-4.783, 10.987, 21.093], [-3.361, 6.894, 21.069], [-1.915, 2.811, 21.124], [0.987, 3.831, 21.11], [-6.248, 5.871, 21.092]]}, "structure_relaxed_in_r2scan": {"lattice_angstrom": [[4.336, 6.132, 0.0], [-8.672, 6.132, 0.0], [-2.904, -1.061, 39.927]], "species": ["Mg", "Mg", "Pd", "Mg", "Mg", "Mg", "Pd", "Mg", "Pd", "Pd", "Pd", "Pd", "Pd", "Mg", "Pd", "Pd", "Pd", "Mg", "Mg", "Pd", "Mg", "Mg", "Mg", "Pd", "Ga", "Ga", "Ga", "Sb", "Sb", "Sb", "Sb", "Ga", "Sb", "Ga", "Sb", "Ga", "Ga", "Sb", "Ga", "Sb", "Ga", "Sb", "Sb", "Sb", "Sb", "Ga", "Ga", "Ga", "Sb", "Sb", "Sb", "Ga", "Ga", "Ga", "Sb", "Sb", "Sb", "Ga", "Ga", "Ga", "Sb", "Sb", "Sb", "Ga", "Ga", "Ga", "Sb", "Sb", "Sb", "Ga", "Ga", "Ga", "Sb", "Sb", "Sb", "Ga", "Ga", "Ga", "Sb", "Ga", "Sb", "Ga", "Sb", "Ga", "Ga", "Sb", "Ga", "Sb", "Ga", "Sb", "Sb", "Sb", "Sb", "Ga", "Ga", "Ga", "Pd", "Mg", "Mg", "Pd", "Mg", "Mg", "Pd", "Pd", "Mg", "Pd", "Mg", "Pd", "Pd", "Pd", "Pd", "Pd", "Mg", "Pd", "Mg", "Mg", "Mg", "Pd", "Mg", "Mg", "Mg", "Mg", "Mg", "Mg", "Mg", "Mg", "Pd", "Pd", "Pd", "Pd", "Pd", "Pd", "Mg", "Mg", "Mg", "Mg", "Mg", "Mg", "Pd", "Pd", "Pd", "Pd", "Pd", "Pd"], "cartesian_positions_angstrom": [[0.973, 8.423, -16.586], [-3.3, 11.511, -16.556], [3.175, 6.903, -16.607], [-1.899, 7.412, -16.536], [-4.786, 6.384, -16.5], [2.426, 4.337, -16.5], [0.262, 5.878, -16.573], [-0.433, 3.333, -16.479], [-6.947, 7.93, -16.518], [-2.618, 4.838, -16.511], [-1.179, 9.964, -16.509], [-4.047, 8.954, -16.516], [-4.648, 11.033, -14.363], [1.746, 6.287, -14.374], [-2.018, 2.759, -14.341], [-0.485, 7.872, -14.313], [-3.353, 6.861, -14.269], [0.236, 1.372, -14.299], [-1.174, 5.265, -14.249], [-6.204, 5.907, -14.206], [-5.467, 8.526, -14.251], [-4.1, 4.293, -14.169], [-2.587, 9.475, -14.094], [1.012, 3.855, -13.82], [-4.592, 6.285, -12.109], [-4.384, 11.972, -12.064], [0.368, 5.733, -11.985], [-1.95, 7.415, -11.96], [-2.104, 1.62, -11.913], [-6.801, 7.849, -11.816], [-4.376, 4.683, -9.914], [-2.124, 9.159, -9.854], [-4.329, 10.658, -9.771], [-2.188, 3.164, -9.751], [0.019, 4.618, -9.626], [2.14, 3.082, -9.565], [-4.318, 6.095, -7.634], [-2.179, 7.69, -7.619], [-4.347, 12.242, -7.614], [-2.166, 1.564, -7.611], [-0.007, 6.196, -7.529], [-6.494, 7.6, -7.521], [-4.336, 4.599, -5.42], [-4.336, 10.731, -5.42], [0.0, 4.599, -5.42], [-2.168, 9.198, -5.42], [-6.504, 9.198, -5.42], [-2.168, 3.066, -5.42], [-2.168, 7.665, -3.252], [-6.504, 7.665, -3.252], [-2.168, 1.533, -3.252], [-4.336, 6.132, -3.252], [-4.336, 12.264, -3.252], [0.0, 6.132, -3.252], [-4.336, 4.599, -1.084], [-4.336, 10.731, -1.084], [0.0, 4.599, -1.084], [-2.168, 9.198, -1.084], [-6.504, 9.198, -1.084], [-2.168, 3.066, -1.084], [-2.168, 7.665, 1.084], [-6.504, 7.665, 1.084], [-2.168, 1.533, 1.084], [-4.336, 6.132, 1.084], [4.336, 6.132, 1.084], [0.0, 6.132, 1.084], [-4.336, 4.599, 3.252], [-4.336, 10.731, 3.252], [0.0, 4.599, 3.252], [-2.168, 9.198, 3.252], [-6.504, 9.198, 3.252], [-2.168, 3.066, 3.252], [-2.168, 7.665, 5.42], [-6.504, 7.665, 5.42], [-2.168, 1.533, 5.42], [-4.336, 6.132, 5.42], [4.336, 6.132, 5.42], [0.0, 6.132, 5.42], [-4.327, 10.671, 7.523], [-2.179, 3.135, 7.527], [-0.0, 4.635, 7.614], [-6.517, 9.18, 7.613], [-4.35, 4.628, 7.617], [-2.152, 9.163, 7.633], [4.303, 6.164, 9.561], [-2.154, 1.569, 9.628], [-0.022, 6.239, 9.756], [-6.496, 7.597, 9.768], [-4.293, 6.098, 9.852], [-2.212, 7.757, 9.915], [-4.642, 10.932, 11.803], [0.081, 4.692, 11.915], [-4.134, 4.359, 11.954], [-1.805, 2.691, 11.988], [-6.54, 8.911, 12.062], [-2.449, 9.351, 12.113], [3.16, 6.924, 13.815], [-4.764, 6.402, 14.093], [-1.945, 7.354, 14.164], [-4.047, 8.968, 14.216], [-7.654, 5.46, 14.247], [0.973, 8.33, 14.239], [-2.656, 4.796, 14.296], [-1.209, 9.927, 14.263], [2.395, 4.436, 14.296], [0.144, 5.83, 14.344], [-0.425, 3.218, 14.37], [-6.82, 7.967, 14.358], [-3.359, 6.878, 16.51], [-6.228, 5.87, 16.501], [-0.46, 7.887, 16.513], [-4.797, 10.983, 16.519], [1.727, 6.385, 16.484], [-1.916, 2.793, 16.561], [0.252, 1.254, 16.495], [-2.635, 9.433, 16.499], [-4.08, 4.328, 16.518], [0.997, 3.817, 16.609], [-5.482, 8.427, 16.558], [-1.208, 5.34, 16.574], [-1.914, 7.379, 18.8], [2.447, 4.333, 18.841], [-4.797, 6.379, 18.792], [0.983, 8.403, 18.815], [-0.472, 3.303, 18.848], [-3.348, 11.491, 18.792], [-1.188, 9.942, 18.811], [3.159, 6.891, 18.792], [-4.057, 8.945, 18.824], [-2.655, 4.819, 18.835], [0.268, 5.854, 18.816], [-6.962, 7.905, 18.828], [-1.193, 5.337, 21.082], [-5.511, 8.417, 21.113], [-4.086, 4.311, 21.114], [1.725, 6.369, 21.09], [0.262, 1.27, 21.117], [-2.635, 9.416, 21.126], [-0.458, 7.892, 21.091], [-4.769, 10.985, 21.105], [-3.372, 6.869, 21.063], [-1.921, 2.783, 21.147], [0.99, 3.812, 21.117], [-6.246, 5.844, 21.102]]}}], "notes_on_the_results": {"notes": ["at electron barriers under 0.20 eV the Fermi level is inside r²SCAN's own conduction band, whose electrons may hold the barrier up", "in 1 of its 3 cells the two crystals have mixed, so the interface isn't abrupt: the barrier there is that of the mixed layer found, and not of the contact's own crystal and face, and the interface energy includes the heat of that reaction, as far as this thin cell and short search let it go", "the search could add or remove atoms at the chemical potentials given, as if from a reservoir, and the interface energy includes what that gained; had the two crystals been their only source, with pure elements left over, the same cells would give 0.63 J/m², or less if those elements reacted in turn", "the calculated gap is 0.2 to 0.4 eV narrower than the measured one"]}, "run_times": ["structure search with the learned potential PET-MAD, 3 runs (101 to 148 atoms): 579 to 782 s each on 16 vCPUs (AMD EPYC).", "r²SCAN relaxation in our DFT code, 3 runs (101 to 148 atoms): 101 to 233 s each on 16 vCPUs (AMD EPYC, Intel Xeon).", "r²SCAN single point in our DFT code (148 atoms): 649 s on 16 vCPUs (AMD EPYC).", "r²SCAN single point in our DFT code (101 atoms): 141 s on 16 vCPUs (AMD EPYC).", "r²SCAN single point in our DFT code (144 atoms): 150 s on 60 vCPUs (AMD EPYC)."]}